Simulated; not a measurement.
{"formula": "GdB6", "space_group": "Pm-3m", "property": "relaxed structure and ground state", "method": {"name": "PBEsol", "program": "dft", "in_general": "The crystal is relaxed with density functional theory in a plane-wave PAW code, using PBEsol, a GGA functional, with spin. DFT starts from a learned potential's guess (PET-MAD or PET-OMat) where that lies near the starting structure, and from the starting structure too where the guess goes far. A few collinear magnetic orders are tried wherever a moment survives, and the relaxation keeps the starting symmetry unless such an order lowers it. All this is at 0 K, for perfectly ordered crystals, without zero-point energy, spin–orbit coupling, a Hubbard U or long-range dispersion forces."}, "values": {"volume_Å3_per_atom": 9.76, "density_g_per_cm3": 5.4, "formation_energy_eV_per_atom": -0.457, "band_gap_eV": 0.0, "magnetic_order": "antiferromagnetic", "net_spin_moment_μB_per_formula_unit": 0.0, "largest_atomic_spin_moment_μB": 6.78}, "structure": {"cell": {"a": 4.088}, "sites": [["Gd", "1a", 0, 0, 0], ["B", "6f", 0.1991, 0.5, 0.5]], "relaxed_in": "PBEsol", "starting_structure": "a measured one from the Crystallography Open Database", "before_relaxation": {"space_group": "Pm-3m", "cell": {"a": 4.112}, "sites": [["Gd", "1a", 0, 0, 0], ["B", "6f", 0.207, 0.5, 0.5]]}}, "measured": ["Measured at an unlisted temperature: a = 4.112 Å (Comptes Rendus Hebdomadaires des Seances de l'Academie des Sciences 234, 2621, 1952; COD 1009053). The relaxed volume is 1.7% smaller. In the measured cell, the relaxed fractional coordinates put every atom within 0.04 Å of its measured place."], "notes_on_the_results": {"notes": ["Relaxed GdB₆: space group Pm-3m, 7 atoms in the primitive cell, 9.76 Å³ per atom, 5.40 g/cm³", "Neighbours: Gd has 24 B at 3.00 Å. B has 5 B (1 at 1.63 and 4 at 1.74 Å) and 4 Gd at 3.00 Å.", "Formation energy: −0.457 eV per atom, from hcp Gd (space group P6_3/mmc, antiferromagnetic in PBEsol, unlike the real metal) and α-rhombohedral B (space group R-3m).", "Magnetism: antiferromagnetic, with no net moment. Spins are opposed in 2/3 of the Gd–Gd pairs at 4.09 Å and in 2/3 at 5.78 Å. The spins form alternating (110) layers, 2.9 Å apart. The moments within atomic spheres, whose radii are about 0.4 of each atom's shortest bond and so grow with it, are Gd ±6.78 μB.", "This is the lowest state found from four collinear starts. On the structure relaxed from parallel spins, rougher runs with fewer k-points give the states these energies in meV per Gd, by the share of Gd–Gd pairs that are opposed: this order (2/3 at 4.09 Å), −2.8; parallel, 0; all at 4.09 Å, +5.6; 1/3 at 4.09 Å, +11.9. With the full k-points, and relaxed only where that promised a gain, this state lies 8.9 meV per Gd below parallel spins. This order promised next to none, so its structure is the one to which the parallel start relaxed.", "Band gap (PBEsol): none, so it is a metal. Its electrons could fill whole bands, but these overlap the next by at least 1.89 eV. The density of states at the Fermi level, averaged over about 0.1 eV, is 0.24 per eV per atom."]}, "run_times": {"this_calculation": ["PBEsol single point, 8 runs (spin-polarised): from 5 s (7 atoms, 128 k-points) to 13 s (14 atoms, 686 k-points) on 4 vCPUs (Intel Xeon), summing to 54 s.", "PBEsol relaxation (7 atoms, 9×9×9 k-mesh, spin-polarised, 4 steps): 7 s on 4 vCPUs (Intel Xeon).", "PBEsol single point with band energies (14 atoms, 686 k-points, bands at 163 k-points, spin-polarised): 18 s on 16 vCPUs (AMD EPYC).", "Together these used 8.9 vCPU-minutes."]}}